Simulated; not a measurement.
{"formula": "Pb8O3(B2O5)(BO3)2", "space_group": "Aea2", "property": "refractive index and optical absorption", "method": {"name": "r²SCAN by independent particles, moved to HSE06's gap, without excitons, local fields, phonons or spin–orbit coupling", "program": "dft", "known_error": "In our tests on 54 crystals with direct gaps over 1.2 eV, it missed the refractive index measured below the gap by 3% on average, while Abbe numbers were about a quarter too high, and absorption near the edge was often only half the measured."}, "notes": ["If p, d or f levels of Pb form a band edge, spin–orbit coupling mixes them, which can brighten a weak or forbidden transition, though not one that parity forbids, and can shrink the spread between polarisations.", "The onsets share the error of HSE06's gap. In our tests on 56 compounds of Tl, Pb or Bi, HSE06 without spin–orbit coupling missed the measured gap by 0.5 eV on average, and was usually too wide.", "The remaining notes are on the crystal's structure and ground state.", "The gap in r²SCAN is typically 20 to 30% too narrow, by our tests.", "With spin–orbit coupling a gap in r²SCAN is usually too narrow, so it needn't be nearer the real one than the gap without."], "caution": "Some of these results are doubtful; see the notes after them.", "structure": {"cell": {"a": 15.504, "b": 10.908, "c": 10.054}, "sites": [["Pb", "8b", 0.0809, 0.1235, 0], ["Pb", "8b", 0.1178, 0.4528, 0.1994], ["Pb", "8b", 0.124, 0.3038, 0.6953], ["Pb", "8b", 0.1987, 0.1266, 0.3659], ["B", "8b", 0.0093, 0.1129, 0.4587], ["B", "8b", 0.2449, 0.3769, 0.9601], ["O", "4a", 0, 0, 0.3936], ["O", "4a", 0, 0, 0.8788], ["O", "8b", 0.0284, 0.2889, 0.8986], ["O", "8b", 0.0563, 0.12, 0.5729], ["O", "8b", 0.1598, 0.1275, 0.8084], ["O", "8b", 0.2331, 0.4855, 0.0287], ["O", "8b", 0.2389, 0.2685, 0.5265], ["O", "8b", 0.2421, 0.3791, 0.823]], "relaxed_in": "r²SCAN", "starting_structure": "a measured one from the Crystallography Open Database"}, "values": {"refractive_index_at_long_wavelengths": 2.1, "electronic_permittivity": 4.41, "refractive_index_at_589_nm": 2.18, "refractive_index_at_589_nm_by_polarisation": {"along a": 2.15, "along b": 2.19, "along c": 2.19}, "birefringence_at_long_wavelengths": 0.039, "birefringence_at_589_nm": 0.045, "abbe_number": 19, "onset_of_direct_absorption_at_1_per_μm_eV": 3.9, "onset_above_band_gap_eV": 0.28, "onset_of_direct_absorption_at_10_per_μm_eV": 4.29, "direct_absorption_at_589_nm_per_μm": 0, "efficiency_of_an_ideal_solar_cell_0.5_μm_thick_by_direct_absorption_percent": 0.3}, "ground_state": {"method": "r²SCAN", "program": "dft", "energy_above_hull_meV_per_atom": 0, "magnetic_order": "none"}, "notes_on_the_results": {"notes": ["Every transition is moved up by 0.61 eV, which makes the least direct gap 3.61 eV, as in HSE06. That is also its band gap.", "The transition across r²SCAN's least direct gap, at Γ, is weak: its Kane energy 2|p|²/m is 0.10 eV, as a mean over polarisations (0.00 along a, 0.00 along b and 0.29 along c). The first transition at that point whose mean Kane energy is 1 eV or more lies 0.88 eV higher.", "Some polarisation reaches 1 per μm at 3.81 eV, and at 3.99 eV all of them do, a spread of 0.19 eV. By axis, it is first reached at 3.99 eV along a, 3.87 eV along b and 3.81 eV along c.", "Up to 11 eV, the mean ε₂, smoothed by 0.1 eV, has a peak of 5.7 at 6.8 eV.", "Spin–orbit coupling, which is left out, narrows the least direct gap by 0.16 eV, and may move the onsets by as much.", "The remaining notes are on the crystal's structure and ground state.", "The ground state's band edges weren't searched for again with spin–orbit coupling, so its gap with that may be too wide."]}, "run_times": {"this_property": ["HSE06 single point with band energies (52 atoms, 8 k-points, bands at 3 k-points): 75 s on 32 vCPUs (Intel Xeon).", "r²SCAN single point with independent-particle optics (52 atoms, 18 k-points, 380 bands, k·p interpolation between the k-points): 2.1 min on 16 vCPUs (Intel Xeon).", "r²SCAN single point with independent-particle optics (52 atoms, 18 k-points, 1 k-point for the optics, 86 empty bands): 47 s on 16 vCPUs (AMD EPYC).", "Together these used 87 vCPU-minutes."]}}